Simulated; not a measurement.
{"formula": "Y3MgN", "space_group": "Pm-3m", "property": "electric field gradients and quadrupole couplings", "method": {"name": "r²SCAN", "program": "dft", "known_error": "In our tests on 74 crystals, 83 quadrupole couplings of various elements lay typically 10% from the measured ones, and within 25% four times in five, though small ones can be far off."}, "notes": ["The gradients are for atoms at rest. Vzz is the tensor's principal value of largest size."], "values": {"sites": {"Y": {"Vzz_1e21_V_per_m2": -13.1, "asymmetry": 0.0, "Vzz_axis": "along ⟨100⟩ (towards a neighbouring N)"}, "Mg": {"Vzz_1e21_V_per_m2": 0.0}, "N": {"Vzz_1e21_V_per_m2": 0.0}}}, "structure": {"cell": {"a": 4.88}, "sites": [["Y", "3c", 0, 0.5, 0.5], ["Mg", "1a", 0, 0, 0], ["N", "1b", 0.5, 0.5, 0.5]], "relaxed_in": "r²SCAN", "starting_structure": "a calculated one, made by putting other elements into a structure from the Materials Project or the Crystallography Open Database and relaxing it with the learned potential PET-OMat"}, "ground_state": {"method": "r²SCAN", "program": "dft", "energy_above_hull_meV_per_atom": 2, "magnetic_order": "none"}, "notes_on_the_results": {"notes": ["Among the atoms of Y, Vzz lies along 3 different directions."]}, "run_times": {"this_property": ["r²SCAN single point with electric field gradients, 2 runs (5 atoms): 6 s (1,458 k-points) and 10 s (3,456 k-points) on 4 vCPUs (AMD EPYC)."]}}